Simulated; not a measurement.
{"formula": "Sr3AlO4F", "space_group": "I4/mcm", "property": "surface energy and band edges", "of": {"face": "(1 0 0)", "termination": "Sr, with 2 O at 0.17 Å beneath it as cut"}, "method": {"name": "r²SCAN on a slab, with HSE06 for the band edges that are marked so", "program": "dft", "known_error": "In our tests on ten faces, ionisation energies were on average 0.4 eV off in HSE06 and 0.8 in r²SCAN, and up to 1.1 and 1.7 too low (MgO), and seven faces' affinities 0.3 and 0.4 eV off on average, and up to 0.9 and 1.2; the surface energy is untested."}, "notes": ["The band edges are the crystal's own, and leave out the face's states in the gap.", "The cut breaks 21.2 Sr–O (2.45 to 2.84 Å) and 5.3 Sr–F (2.51 Å) bonds per nm², for the two new faces together.", "The slab is bare and stoichiometric. A learned potential (PET-OMat) chose its cut and starting positions, from which r²SCAN relaxed it, with its middle held. A reconstruction may have been missed.", "The remaining notes are on the crystal's structure and ground state.", "The gap in r²SCAN is typically 20 to 30% too narrow, by our tests."], "caution": "Some of these results are doubtful; see the notes after them.", "structure": {"cell": {"a": 6.754, "c": 11.158}, "sites": [["Sr", "4a", 0, 0, 0.25], ["Sr", "8h", 0.1677, 0.6677, 0], ["Al", "4b", 0, 0.5, 0.25], ["O", "16l", 0.1426, 0.6426, 0.3517], ["F", "4c", 0, 0, 0]], "relaxed_in": "r²SCAN", "starting_structure": "a calculated one from the Materials Project", "slab": {"atoms": 108, "thickness_A": 20.3, "surface_cell": {"a": 6.75, "b": 11.16, "gamma": 90.0}}}, "values": {"surface_energy_J_per_m2": 1.1, "ionisation_energy_eV": 4.22, "electron_affinity_eV": -0.83, "ionisation_energy_hse06_eV": 4.93, "electron_affinity_hse06_eV": -0.99, "gap_at_face_eV": 3.52, "empty_surface_states_below_conduction_bottom_eV": 1.54, "tensile_surface_stress_averaged_over_directions_N_per_m": 0.8, "outer_atoms_move_out_from_slab_middle_A": {"Sr": -0.01}}, "ground_state": {"method": "r²SCAN", "program": "dft", "energy_above_hull_meV_per_atom": 0, "magnetic_order": "none"}, "notes_on_the_results": {"notes": ["The lowest of the face's empty states lies only 0.71 eV under the vacuum level, and so may reach well outside the face.", "Another cut of this face gives 1.14 J/m²."]}, "run_times": {"this_property": ["The learned potential PET-OMat, first guess at the structure, which DFT may not use (18 atoms): 23 s on 4 vCPUs (Intel Xeon).", "The learned potential PET-OMat, screening and relaxations of candidate slabs, 3 runs (at most 128 atoms): from 1.8 min (1 face) to 6.5 min (12 faces) on 16 vCPUs, summing to 10 min.", "r²SCAN relaxation in a fixed cell, 10 runs (6 k-points, cell with vacuum): from 29 s (72 atoms, 5 steps) to 1.9 min (108 atoms, 6 steps) on 16 vCPUs, summing to 11 min.", "r²SCAN single point, 15 runs (cell with vacuum): from 17 s (54 atoms, 4 k-points) to 61 s (90 atoms, 9 k-points) on 16 vCPUs, summing to 8.4 min.", "r²SCAN single point, 3 runs: from 19 s (18 atoms, 48 k-points) to 31 s (36 atoms, 30 k-points) on 4 vCPUs (Intel Xeon), summing to 78 s.", "r²SCAN single point with band energies, 5 runs (cell with vacuum): from 91 s (90 atoms, 9 k-points, bands at 17 k-points) to 3.2 min (108 atoms, 6 k-points, bands at 17 k-points) on 16 vCPUs (Intel Xeon), summing to 11 min.", "r²SCAN single point with band energies (18 atoms, 3×3×3 k-mesh, bands at 1 k-point): 8 s on 4 vCPUs (Intel Xeon).", "HSE06 single point with band energies (18 atoms, 3×3×3 k-mesh, bands at 3 k-points): 20 s on 16 vCPUs (Intel Xeon).", "HSE06 single point, 5 runs (cell with vacuum): from 65 s (72 atoms, 2 k-points) to 2.1 min (72 atoms, 4 k-points) on 16 vCPUs (Intel Xeon), summing to 8.0 min.", "Together these used 13 vCPU-hours.", "These runs were for 5 cuts of its faces together."]}}